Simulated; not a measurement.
{"property": "core-level binding energies and their shifts (XPS)", "surface": "bare anatase TiO₂(101)", "species": "AsH3 (arsine), adsorbed whole. Its As is bonded to 1 Ti of the surface.", "structure_from": "r²SCAN+rVV10 in our DFT code relaxed it, after a search with a learned potential. It's the lowest structure found in which the adsorbate stays whole, and its reactions, which may lead lower, weren't searched for. In that functional it lies at -0.57 eV from the clean slab and the free adsorbate.", "series": ["Core levels after adsorption of the hydrides of Ge, As, Se and Br on bare anatase TiO₂(101), changing the element", "Core levels after adsorption of AsH3 on bare oxides, changing the oxide"], "slab": "The slab was cut from the bulk crystal, with 4 corrugated layers, of which the lowest is held. Its back is bare and relaxed. Here its cell has 96 O, 48 Ti, As and 3 H in all, on 1.16 nm², which makes 0.86 of the added species per nm².", "definition": "A binding energy is the energy that takes one electron out of that atom's core shell, with the other electrons relaxed and the nuclei held, as in the main line of an X-ray photoelectron spectrum (XPS). It counts from the clean face's vacuum level, with the substrate's own lines held where they are on the clean face, as spectra are aligned in practice. A measured spectrum counts from the sample's Fermi level, and so lies several eV lower, so it's the distances between the lines here, the substrate's included, that compare with one. A shift is this line less the other, so that a positive one is a higher binding energy. Its initial-state part is the change in the depth of the shell's Kohn–Sham level without a hole, and its final-state part is the rest, which is negative where the hole is better screened. Satellites, multiplets and vibrations are left out.", "method": "Plane-wave PAW DFT in VASP 6.6.1, in r²SCAN, HSE06 and PBEsol, all on that one structure, with a cutoff of 450 eV, real-space projectors, Gaussian smearing of 0.05 eV, the Γ point, and the Coulomb kernel cut off across the vacuum. The PAW files are O, Ti_sv, As_GW and H. Each energy is the difference of two self-consistent total energies, with and without the hole (ΔSCF). The hole is spherical and has no spin, and the rest of the core is frozen. The runs have no spin. The electron leaves the slab. Our own classical correction turns the thin slab, with a hole in every cell, into a thick solid with one hole. It treats the hole as a charge in a layered dielectric (after Komsa and Pasquarello, Phys. Rev. Lett. 110, 095505, 2013), whose permittivity is the slab's own answer to a field in r²SCAN. With a hole the bands' fillings are held, with few or no empty bands, so VASP's warnings of too few bands and of their order are expected. The energy is minimised until a step gains under 3 meV, or for at most 16 steps (twice, if those still gain over 30), in PBEsol from the ground state's orbitals, and then in each other functional from the last one's. That aims at the state which grows out of the ground state, though where the hole pulls an empty level down, electrons can drift into it. Charges are Bader's, from critic2, and count the hole's own. They're only a rough guide to a shift, since a hole makes its atom's basin swell, and the border between two atoms of one element moves easily. So a species' gain of Bader electrons overstates what the hole draws from the slab, most of all where its atom is bonded to the surface. A bond here is a distance within about 0.4 Å of the sum of two covalent radii.", "scale": "The calculation gives only differences, so each functional is made to match one measured line of each element, which no shift depends on: As 3d5/2 at 41.7 eV from the Fermi level in arsenic (as given by the X-Ray Data Booklet), with HSE06 made to match r²SCAN on AsH3 gas instead; Ti 2p3/2 at 453.8 eV from the Fermi level in titanium (as given by the X-Ray Data Booklet), with HSE06 made to match r²SCAN on TiCl4 gas instead; O 1s at 539.9 eV in H2O gas (as given by Ozaki et al., 2016). ", "known_errors": "Our lab check was on OH, water and small molecules on oxides, half of them on TiO₂. r²SCAN missed 14 measured shifts between two lines of one element in one sample by 0.30 eV on average, or 11% of their mean size (HSE06 by 0.31 eV and PBEsol by 0.29 eV), and by 1.1 at most, and had the right sign in 14 of the 14 of 0.2 eV or more. It missed 4 distances between lines of unlike elements by 0.34 eV on average, or 0.16% (HSE06 by 0.26 eV and PBEsol by 0.53 eV), and by 0.5 at most. That met our own marks. It had no case like this one, with such a species on this sort of substrate, so these values' errors may be larger. A transition metal's own line in a compound is less sure: r²SCAN missed 6 measured shifts of Ti, Cr, Fe and Co between gases by 0.45 eV on average, or 18% (HSE06 by 0.30 eV). The scale of As and Ti is set in a metallic crystal, and carries over to other materials less well. On such scales r²SCAN's binding energies of gases were off from measurements by -0.1 to +0.1 eV for Sn, -1.2 to -0.3 eV for Ti, -1.1 to -0.3 eV for Cr, +0.3 to +0.4 eV for Fe and +0.2 to +0.9 eV for Co (at most 0.3%), and no other element was tested. A distance between such a line and another element's has that error too, and shifts between like compounds should be surer. On the molecules by which we chose the PAW files, r²SCAN's shifts differed on average from those of all-electron PySCF, whose whole core relaxes, by 0.07 eV for As (3%; 3 molecules; 0.03 eV in the final-state part alone), 0.09 eV for Ti (3%; 3 molecules; 0.10 eV in the final-state part alone) and 0.03 eV for O (2%; 8 molecules; 0.05 eV in the final-state part alone). In tests on a few insulators and semiconductors, a line moved by 0.03 eV on average and 0.16 at most with the holes twice as far apart, at the same coverage (21 holes, in PBEsol); by 0.03 eV on average and 0.10 at most with a thicker slab (9 holes, in PBEsol); by 0.01 eV on average and 0.08 at most with a finer k-mesh (15 holes, in PBEsol); by 0.03 eV on average and 0.13 at most with a cutoff of 600 eV and exact projectors (9 holes, in r²SCAN). Between our thin slabs of one compound, the distance of the substrate's own lines from each other varies by up to about 0.4 eV (0.7 in SrTiO₃). No shift of a surface species from a free molecule was checked against measurements, and such a one also has the error of the face's vacuum level. The lines are for this coverage, and include the field of the species in the other cells. In three PBEsol tests outside metals, a quarter of the coverage moved a line by 0.14 to 0.37 eV, or 14 to 27% of the species' change to the vacuum level. A line also depends on its structure: bonds 0.02 Å shorter moved one molecule's Hf 4f by 0.22 eV.", "substrate": {"about": "Its own lines are of a hole on one atom near the clean slab's middle, which is only 6 Å under its outermost atoms, moved by their initial-state shifts to the mean of that element's atoms there.", "binding_energy_eV": {"Ti 2p3/2": {"r²SCAN": 463.4, "HSE06": 463.7, "PBEsol": 462.98}, "O 1s": {"r²SCAN": 535.58, "HSE06": 535.64, "PBEsol": 535.67}}, "electronic_permittivity_in_the_slab's_middle_in_r²SCAN": 5.3, "change_of_the_vacuum_level_from_the_clean_face's_in_r²SCAN_eV": -0.51}, "lines": [{"line": "As 3d5/2", "atom": "As1", "which_is": "As in AsH3, bonded to 3 H, and to Ti of the surface", "atoms_like_it_with_itself": 1, "bond_lengths_ang": {"H": [1.5, 1.51, 1.51], "surface Ti": [2.9]}, "height_over_the_clean_face's_outermost_heavy_atom_ang": 1.9, "binding_energy_eV": {"r²SCAN": 48.52, "HSE06": 48.6, "PBEsol": 48.4}, "shifts": [{"from": "free AsH3's As bonded to 3 H", "eV": {"r²SCAN": -0.43, "HSE06": -0.34, "PBEsol": -0.5}, "initial-state_part_in_r²SCAN_eV": 1.11, "final-state_part_in_r²SCAN_eV": -1.54}], "in_r²SCAN": {"bader_charge_without_and_with_the_hole_e": [0.7, 0.56], "species'_gain_of_bader_electrons_with_the_hole": 0.15, "correction_for_the_hole's_images_already_included_eV": 3.61}}, {"line": "Ti 2p3/2", "atom": "Ti2", "which_is": "surface Ti bonded to 5 O, and to As of the species", "atoms_like_it_with_itself": 1, "bond_lengths_ang": {"O": [1.82, 1.83, 1.97, 1.97, 2.03], "species As": [2.9]}, "height_over_the_clean_face's_outermost_heavy_atom_ang": -0.8, "binding_energy_eV": {"r²SCAN": 463.29, "HSE06": 463.51, "PBEsol": 462.88}, "shifts": [{"from": "the substrate's own line", "eV": {"r²SCAN": -0.11, "HSE06": -0.19, "PBEsol": -0.1}, "initial-state_part_in_r²SCAN_eV": -0.26, "final-state_part_in_r²SCAN_eV": 0.15}], "in_r²SCAN": {"bader_charge_without_and_with_the_hole_e": [2.26, 2.04], "correction_for_the_hole's_images_already_included_eV": 3.1}}], "agreement_of_the_functionals": {"shifts_whose_sign_they_agree_on": 1, "shifts_whose_sign_they_disagree_on": 0, "other_shifts_within_0.1_eV_of_zero_in_one_or_more": 1, "their_mean_span": "0.12 eV, or 47% of the shifts' mean size"}, "clean_face's_top_atoms'_binding_energies_in_r²SCAN_eV": ["Ti bonded to 5 O, 0.9 Å deep: 463.26", "Ti bonded to 6 O, 1.4 Å deep: 463.46"], "structure": {"about": "In Å, with z along the outward normal. The atoms with lines are numbered, and the rest of the species and the slab's nearest atoms follow.", "cell_ang": [[11.325, 0.0, 0.0], [0.0, 10.247, 0.0], [0.0, 0.0, 26.0]], "atoms": ["As1 0.00 0.00 0.00", "Ti2 0.00 1.13 -2.67", "H 1.12 0.34 0.95", "H -1.11 0.36 0.95", "H -0.01 -1.48 0.28", "O 0.00 2.09 -4.22", "O 0.00 2.77 -1.85", "O -1.91 0.64 -2.56", "O 1.91 0.64 -2.56", "O 0.00 -0.80 -3.33", "Ti 0.00 3.90 -3.28", "O -1.88 -2.36 -1.90", "O 1.88 -2.36 -1.90", "Ti 1.89 -1.19 -3.33", "Ti -1.89 -1.19 -3.33"]}, "run_times": ["the ground state of a slab in VASP, in PBEsol and then r²SCAN and then HSE06, with its answer to a field (148 atoms): 4,568 s on 16 vCPUs (AMD EPYC).", "a core hole of a slab in VASP, in PBEsol and then r²SCAN and then HSE06, 2 runs (148 atoms): 2,500 to 3,300 s each on 16 vCPUs (AMD EPYC, Intel Xeon)."]}